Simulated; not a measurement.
{"formula": "Sc2Se3", "space_group": "C2/c", "property": "orbital make-up of the electronic states", "method": {"name": "r²SCAN, with Löwdin's projections of the states", "program": "our DFT code", "known_error": "In our tests on 61 crystals, our DFT code and VASP agreed within 0.05 eV on a centre and 1 point on a share nine times in ten, but another choice of orbitals often changes a share by 10 to 60% of itself, and typically moves a centre by 0.1 eV, or by 0.3 for an early metal's d and 0.7 for a metal's p."}, "notes": ["Our DFT code projects the states on free atoms' orbitals, made orthogonal by Löwdin's method, and our own script averages over energy, so counts and shares are approximate.", "A shell's centre is the mean energy of the middle 80% of its filled states, over all its element's atoms, and its marks are the means around their 10% and 90% points. Its count includes its share of the bonds, so a formally empty shell has one too.", "Energies are from the valence-band top, and states are counted down to −17 eV. A shell may have gaps between its marks, so its centre is a mean and needn't be a level. Weight in a distant band can pull a mark far out, and the centre too.", "The shares of the highest filled and the lowest empty state are means over any states that are degenerate with them. Those within 0.3 eV can differ, since a flatter band nearby can outweigh that state.", "The rest of the states lies in shells that aren't named, such as most elements' outer s, or in no orbital, as between the atoms. Most metals' empty p shells aren't projected on, so their neighbours' counts and shares take in part of that weight.", "The d shell of Sc is wide enough to take in part of the neighbours' states, so its weight in the filled states can be too high.", "These states are calculated without spin–orbit coupling, which would split Se 4p."], "caution": "The crystal's structure or ground state is in some doubt; see the notes after the results.", "values": {"filled_shells": {"Sc 3d": {"electrons_per_atom": 1.6, "centre_eV": null, "lower_mark_eV": null, "upper_mark_eV": -1.2}, "Se 4p": {"electrons_per_atom": 4.7, "centre_eV": -2.41, "lower_mark_eV": -3.9, "upper_mark_eV": -0.8}}, "shares_within_0.3_eV_of_the_valence_band_top_percent": {"Se 4p": 90, "Sc 3d": 9, "the rest": 1}, "shares_within_0.3_eV_of_the_conduction_band_bottom_percent": {"Sc 3d": 87, "Se 4p": 8, "the rest": 5}, "shares_of_the_highest_filled_state_percent": {"Se 4p": 97, "Sc 3d": 2, "the rest": 1}, "shares_of_the_lowest_empty_state_percent": {"Sc 3d": 93, "Se 4p": 2, "the rest": 5}}, "structure": {"cell": {"a": 6.744, "b": 11.489, "c": 6.634, "beta": 109.78}, "sites": [["Sc", "4e", 0, 0.2464, 0.25], ["Sc", "4e", 0, 0.5876, 0.25], ["Se", "4c", 0.25, 0.25, 0], ["Se", "8f", 0.2371, 0.4135, 0.5006]], "relaxed_in": "r²SCAN", "starting_structure": "a calculated one from the Alexandria database"}, "ground_state": {"method": "r²SCAN", "program": "our DFT code", "energy_above_hull_meV_per_atom": 35, "magnetic_order": "none"}, "notes_on_the_results": {"notes": ["Part of Sc 3d lies far down, among the s bands, which pull its lower mark down to −8.4 eV, and can pull its centre too, which comes out at −2.63 eV, so neither is given as a value.", "The remaining notes are on the crystal's structure and ground state.", "The crystal lies 35 meV per atom above another structure of this formula, one from the Materials Project in space group Fddd.", "At its size, the gap in r²SCAN is typically 20 to 40% too narrow, by our tests, and can be under half the real one."]}, "run_times": {"this_property": ["Our DFT code, r²SCAN single point with density of states (10 atoms, 180 k-points, 900-point k-mesh for the density of states): 35 s on 16 vCPUs (AMD EPYC)."]}}